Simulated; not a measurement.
{"material": "rock-salt BaO with 4 Ca for Ba in 16 formula units, with its cations in a quasi-random order, stress-free", "wanted": "its permittivity, soft modes and gap, as a capacitor's dielectric", "series": ["rock-salt MO with 4 Ca for M in 16 formula units, with its cations in a quasi-random order, stress-free: M changes", "rock-salt BaO with 4 M for Ba in 16 formula units, with its cations in a quasi-random order, stress-free: M changes", "rock-salt BaO with n times 1 Ca for Ba, with its cations in a quasi-random order, stress-free: the share changes"], "method": "Plane-wave PAW DFT in VASP 6.6.1 (a patched build, r10), at 0 K and without spin, in a neutral periodic cell, Ba₁₂Ca₄O₁₆. It has a cutoff of 600 eV, mostly the GW potentials, a correction for Pulay stress, and 16 k-points, moved a quarter of a step off Γ. Its cations' order is the one in that cell whose pair correlations are nearest to a random alloy's. The learned potential PET-MAD searched for distortions from 34 shaken starts, and PBEsol relaxed its lowest minimum. Each functional relaxed the atoms and the lattice itself, and went on downhill wherever a vibration at Γ was unstable, alone or with a strain, whose stiffness was taken from the learned potential. So only distortions with this cell's period were tried. Force constants are by central differences: along all 93 directions in PBEsol, and along the soft and polar ones (43 in r²SCAN+rVV10 and 35 in the LDA) in the others, with PBEsol's between the rest. Optical permittivities and Born charges are by perturbation theory, which VASP doesn't have for meta-GGAs. So each permittivity that is labelled r²SCAN+rVV10 has that functional's structure and forces, but PBEsol's optical part and Born charges on that structure. For fields of 1 MV/cm, the atoms are relaxed at fixed strain under the field's forces on their zero-field Born charges, with the symmetry that the field leaves. Gaps are on a finer mesh through Γ. A hybrid's is for the r²SCAN+rVV10 structure, as PBEsol's gap there plus the hybrid's change from it on a coarse mesh. The dielectric-dependent hybrid is PBE0 with its share of exact exchange set to 1 over PBEsol's mean optical permittivity there.", "definitions": "Permittivities are relative and at fixed strain, for one domain with classical ions at 0 K, and have no part from moving walls, hopping defects or carriers. a, b and c are the conventional axes of the ideal rock-salt structure, as this cell deforms them. Where it shears them, values along a, b and c are along the three perpendicular directions that lie nearest to them. A mean is a third of the trace. A numerical range is for every force constant being 0.1 eV/Å² stiffer or softer, and a permittivity is given as over a value where a direction that carries a dipole is too flat to resolve. The permittivity between two fields is the change in electric displacement over the change in field, each applied to the relaxed cell. An axis's soft mode is the lowest transverse vibration that gives at least a tenth of the ions' permittivity along it, or else the one that gives most. Where several give about a tenth, a slight change in the forces can change which that is. A negative frequency is an imaginary one. A polar distortion is one that allows a polarisation which the ions on their ideal sites wouldn't, and may be only a dopant's off-centring. Shifts are from the nearest ideal sites, less the anions' mean shift. Their polarisation has no part from the electrons, and includes that of the atoms that move around a dopant or vacancy, which isn't ferroelectricity. Space groups hold within 0.012 Å, and coordinations are Hoppe's effective ones. A cell's framework is the bonds of the cations on Ba's sites, up to 1.3 times each one's mean length. The cell counts as its phase while it keeps most of the ideal framework's bonds, gains few others, and keeps roughly its shape, so it may be tilted, distorted, or rebuilt around a dopant.", "known_errors": ["Against measurements, where the first method is judged by marks that were set beforehand. In these checks alone, a cell with any polar distortion counts as having a 1/ε of 0, since none of the measured crystals is ferroelectric.", "1/ε of rock-salt oxides at room temperature, in r²SCAN+rVV10, PBEsol and the LDA: 4 values are off by a mean 20%, 32% and 29%, or with signs −18%, −32% and −27% (mark 20%). That passes.", "1/ε between undoped oxides or their axes, in r²SCAN+rVV10, PBEsol and the LDA: 20 changes are off by 23%, 24% and 26% of their mean size (mark 50%); the sign is right in 20, 20 and 20 of 20 (mark 80%). That passes. Scored again afterwards, with each polar cell's own permittivity: 20 changes are off by 24%, 26% and 26% of their mean size; the sign is right in 20, 19 and 20 of 20.", "1/ε with doping or alloying, in rutile, perovskites and MgO, where Al in rutile has only a sign, in r²SCAN+rVV10, PBEsol and the LDA: 7 changes are off by 132%, 122% and 136% of their mean size (mark 50%); the sign is right in 8, 5 and 7 of 10 (mark 80%). That misses. Scored again afterwards, with each polar cell's own permittivity: 7 changes are off by 62%, 72% and 63% of their mean size; the sign is right in 8, 6 and 7 of 10.", "The permittivity in a field has no check against measurements for such oxides.", "Undoped oxides' soft modes at room temperature, in r²SCAN+rVV10, PBEsol and the LDA: 11 values are off by a mean 17%, 27% and 15%, or with signs −14%, −27% and −9% (mark 15%). That misses.", "Undoped oxides' lattice constants at room temperature, in r²SCAN+rVV10, PBEsol and the LDA: 12 values are off by a mean 0.2%, 0.3% and 1.2%, or with signs −0.2%, −0.3% and −1.2% (mark 0.5%). That passes.", "Undoped oxides' optical permittivity, which for the first method is PBEsol's on its structure, in r²SCAN+rVV10, PBEsol and the LDA: 7 values are off by a mean 15%, 16% and 15%, or with signs 15%, 16% and 15% (mark 10%). That misses.", "Undoped oxides' gaps, mostly optical ones, in HSE06, the dielectric-dependent hybrid, r²SCAN+rVV10, PBEsol and the LDA: 18 values are off by a mean 8%, 6%, 29%, 42% and 40%, or with signs −2.6%, 3.0%, −29%, −42% and −40% (mark 10%); 11 changes are off by 38%, 20%, 38%, 48% and 43% of their mean size (mark 50%); the sign is right in 10, 11, 10, 9 and 10 of 11 (mark 80%). That passes.", "A finer k-mesh moved a soft mode's force constant by up to 0.1 eV/Å² in rutile, anatase and SrTiO₃, which is about 3% of a permittivity of 100, and 30% of one of 1,000. Equivalent axes can differ by as much. Four cases were repeated whole on finer meshes, which moved their gaps by under 1%.", "In the first 63 repeats in Quantum ESPRESSO, with other potentials, PBEsol's 1/ε differed by a median 3%. Soft crystals differed more: KTaO₃'s permittivity was about 330 here and 2,500 there, and BaO's 109 and 75.", "A doped cell is one arrangement, and not an average over them. So the arrangement, and the cell's shape, can decide the sign of a change, and of a trend with the share.", "The learned potential slightly favours polar forms. Of the first 135 cells that were searched again from another seed, two ended lower, by 1 and 4 meV per formula unit. "], "doubts": ["Some of these results are doubtful; see the notes after them."], "static_permittivity_along_a_b_c": {"r²SCAN+rVV10": [55.0, 51.1, 35.1], "PBEsol": [55.8, 26.2, 38.7], "LDA": [48.7, 23.6, 34.2]}, "mean_static_permittivity": {"r²SCAN+rVV10": 47.1, "PBEsol": 40.2, "LDA": 35.5}, "optical_permittivity_along_a_b_c": {"PBEsol on the r²SCAN+rVV10 structure": [4.26, 4.25, 4.26], "PBEsol": [4.28, 4.24, 4.3], "LDA": [4.33, 4.27, 4.35]}, "along a (the most polarisable axis in PBEsol)": {"static_permittivity's_numerical_range": {"r²SCAN+rVV10": [49.1, 63.0], "PBEsol": [49.6, 64.6], "LDA": [44.0, 55.2]}, "permittivity_between_fields_of_±1_MV_per_cm": {"r²SCAN+rVV10": 56.6, "PBEsol": 52.8, "LDA": 47.3}, "polarisation_gained_in_each_field_uC_per_cm2": {"r²SCAN+rVV10": [4.03, 5.81], "PBEsol": [4.22, 4.95], "LDA": [3.81, 4.39]}, "energy_stored_in_each_field_J_per_cm3": {"r²SCAN+rVV10": [1.91, 3.06], "PBEsol": [1.98, 2.48], "LDA": [1.82, 2.2]}}, "soft_mode_along_a_b_c_per_cm": {"r²SCAN+rVV10": [49, 62, 125], "PBEsol": [47, 132, 115], "LDA": [48, 148, 129]}, "its_share_of_the_ions'_permittivity": {"r²SCAN+rVV10": [0.21, 0.14, 0.31], "PBEsol": [0.21, 0.1, 0.14], "LDA": [0.23, 0.13, 0.35]}, "the_cell's_lowest_and_highest_optical_vibration_per_cm": {"PBEsol": [47, 413]}, "gap_eV": {"r²SCAN+rVV10": 2.51, "PBEsol": 2.21, "LDA": 2.1, "HSE06": 3.56, "dielectric-dependent hybrid": 4.15}, "dielectric-dependent_hybrid's_share_of_exact_exchange": 0.235, "space_group": {"r²SCAN+rVV10": "P1, with a polar distortion", "PBEsol": "P1, with a polar distortion", "LDA": "P1, with a polar distortion"}, "a_b_c_A": {"r²SCAN+rVV10": [5.328, 5.37, 5.381], "PBEsol": [5.267, 5.457, 5.311], "LDA": [5.208, 5.405, 5.249]}, "angles_deg": {"r²SCAN+rVV10": [90.0, 90.1, 90.4], "PBEsol": [89.9, 90.1, 90.4], "LDA": [90.0, 90.1, 90.4]}, "volume_per_formula_unit_A3": {"r²SCAN+rVV10": 38.48, "PBEsol": 38.16, "LDA": 36.94}, "mean_polar_shift_of_Ba_along_a_b_c_A": {"r²SCAN+rVV10": [0.042, 0.054, 0.062], "PBEsol": [0.036, 0.16, 0.048], "LDA": [0.038, 0.165, 0.048]}, "polarisation_of_the_ions'_shifts_by_formal_charges_uC_per_cm2": {"r²SCAN+rVV10": 9.0, "PBEsol": 16.8, "LDA": 17.4}, "what_explains_them_in_r²SCAN+rVV10": {"by_element": {"Ba": {"mean_bond_A": 2.714, "shortest_bond_A": 2.604, "coordination": 5.8, "largest_shift_A": 0.17, "mean_PBEsol_born_charge_along_a_b_c_e": [2.75, 2.74, 2.77]}, "Ca": {"mean_bond_A": 2.456, "shortest_bond_A": 2.32, "coordination": 5.2, "largest_shift_A": 0.4, "mean_PBEsol_born_charge_along_a_b_c_e": [2.39, 2.33, 2.28]}, "O": {"largest_shift_A": 0.39, "mean_PBEsol_born_charge_along_a_b_c_e": [-2.66, -2.64, -2.65]}}, "framework's_bonds": {"ideal": 96, "lost": 1, "new": 0}, "valence_edge": {"over_the_mean_potential_at_the_oxygen_cores_eV": 121.42, "elements'_shares": {"O": 0.87, "Ba": 0.13}}, "conduction_edge": {"over_the_mean_potential_at_the_oxygen_cores_eV": 123.93, "elements'_shares": {"Ba": 0.76, "Ca": 0.16, "O": 0.08}}}, "changes": {"from": "rock-salt BaO, stress-free", "1000 over the mean static permittivity": {"r²SCAN+rVV10": 2.5, "PBEsol": 15.7, "LDA": 17.7, "methods_agree_on_the_sign": "yes"}, "the permittivity between fields of ±1 MV/cm along the most polarisable axis": {"r²SCAN+rVV10": 5.3, "PBEsol": -35.4, "LDA": -34.9, "methods_agree_on_the_sign": "no"}, "the gap, in eV": {"r²SCAN+rVV10": 0.23, "PBEsol": 0.37, "LDA": 0.43, "HSE06": 0.25, "dielectric-dependent hybrid": 0.25, "methods_agree_on_the_sign": "yes"}}, "r²SCAN+rVV10_structure": {"cell_A": [[5.308, 5.355, 5.379], [5.315, 5.352, -5.382], [-5.341, 5.385, -5.375]], "fractional_positions": {"Ba": "0.2451 0.0091 0.7332; 0.0056 0.2471 0.2539; 0.0019 0.9965 0.0031; 0.2647 0.2457 0.0125; 0.0000 0.7541 0.7498; 0.0009 0.5034 0.4946; 0.5099 0.2436 0.7510; 0.2502 0.7491 0.4906; 0.7473 0.5059 0.7408; 0.5074 0.7465 0.2541; 0.5081 0.4959 0.0101; 0.7565 0.7554 0.9993", "Ca": "0.2936 0.4647 0.2694; 0.5113 0.0036 0.4970; 0.7581 0.0047 0.2686; 0.7478 0.2432 0.4976", "O": "0.9648 0.0176 0.4843; 0.9732 0.2502 0.7289; 0.9970 0.4964 0.9981; 0.4845 0.9991 0.9880; 0.2705 0.9995 0.2671; 0.4946 0.4831 0.4811; 0.9610 0.7875 0.2528; 0.2533 0.5016 0.7483; 0.2642 0.2573 0.4827; 0.5102 0.2409 0.2727; 0.7382 0.0116 0.7225; 0.4975 0.7711 0.7319; 0.2488 0.7180 0.0353; 0.7543 0.4810 0.2695; 0.7472 0.2341 0.0216; 0.7324 0.7823 0.4896"}}, "notes_on_the_results": {"doubts": ["In r²SCAN+rVV10, PBEsol and the LDA the cell is polar, so its permittivity may be a frozen ferroelectric's, and far from that at room temperature."]}, "run_times": ["a search with the learned potential PET-MAD, 3 runs (16 to 32 atoms): 34 to 144 s each on 16 vCPUs (AMD EPYC).", "PBEsol relaxation in VASP, 3 runs (32 atoms): 657 to 1,249 s each on 32 vCPUs (AMD EPYC, Intel Xeon).", "PBEsol forces on displaced atoms in VASP, 14 runs (32 atoms): 1,286 to 2,699 s each on 32 vCPUs (AMD EPYC, Intel Xeon).", "r²SCAN+rVV10 relaxation in VASP, 4 runs (32 atoms): 1,287 to 2,108 s each on 32 vCPUs (AMD EPYC, Intel Xeon).", "PBEsol permittivity and Born charges by perturbation theory in VASP, 2 runs (32 atoms): 1,848 to 2,089 s each on 32 vCPUs (AMD EPYC, Intel Xeon).", "r²SCAN+rVV10 forces on displaced atoms in VASP, 25 runs (32 atoms): 835 to 2,358 s each on 32 vCPUs (AMD EPYC, Intel Xeon).", "r²SCAN+rVV10 relaxation under constant forces in VASP, 5 runs (32 atoms): 1,160 to 3,639 s each on 32 vCPUs (AMD EPYC, Intel Xeon).", "r²SCAN+rVV10 levels on a fine mesh in VASP (32 atoms): 1,095 s on 32 vCPUs (AMD EPYC).", "PBEsol relaxation under constant forces in VASP, 2 runs (32 atoms): 813 to 829 s each on 32 vCPUs (AMD EPYC).", "PBEsol levels on a fine mesh in VASP, 2 runs (32 atoms): 562 to 743 s each on 32 vCPUs (AMD EPYC, Intel Xeon).", "LDA relaxation in VASP (32 atoms): 717 s on 32 vCPUs (AMD EPYC).", "LDA forces on displaced atoms in VASP, 6 runs (32 atoms): 746 to 2,493 s each on 32 vCPUs (AMD EPYC, Intel Xeon).", "LDA permittivity and Born charges by perturbation theory in VASP (32 atoms): 1,584 s on 32 vCPUs (AMD EPYC).", "LDA relaxation under constant forces in VASP, 2 runs (32 atoms): 923 to 957 s each on 32 vCPUs (AMD EPYC).", "LDA levels on a fine mesh in VASP (32 atoms): 502 s on 32 vCPUs (AMD EPYC).", "HSE06 single point in VASP, 3 runs (16 to 32 atoms): 238 to 2,224 s each on 32 vCPUs (AMD EPYC, Intel Xeon).", "dielectric-dependent hybrid single point in VASP (32 atoms): 2,374 s on 32 vCPUs (AMD EPYC).", "PBEsol relaxation in VASP, 4 runs (16 atoms): 96 to 214 s each on 16 vCPUs (AMD EPYC).", "PBEsol forces on displaced atoms in VASP, 2 runs (16 atoms): 248 to 486 s each on 16 vCPUs (AMD EPYC).", "r²SCAN+rVV10 relaxation in VASP, 2 runs (16 atoms): 951 to 1,218 s each on 16 vCPUs (AMD EPYC).", "PBEsol permittivity and Born charges by perturbation theory in VASP, 2 runs (16 atoms): 528 to 1,070 s each on 16 vCPUs (AMD EPYC).", "r²SCAN+rVV10 forces on displaced atoms in VASP, 3 runs (16 atoms): 663 to 1,448 s each on 16 vCPUs (AMD EPYC).", "LDA relaxation in VASP, 2 runs (16 atoms): 184 to 287 s each on 16 vCPUs (AMD EPYC).", "LDA forces on displaced atoms in VASP, 2 runs (16 atoms): 131 to 439 s each on 16 vCPUs (AMD EPYC).", "PBEsol levels on a fine mesh in VASP, 2 runs (16 atoms): 185 to 188 s each on 16 vCPUs (AMD EPYC)."]}